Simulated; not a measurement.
{"formula": "Nd2Mn3Cu9P7", "space_group": "P-6", "property": "orbital make-up of the electronic states", "method": {"name": "r²SCAN, with Löwdin's projections of the states", "program": "our DFT code", "known_error": "In our tests on 61 crystals, our DFT code and VASP agreed within 0.05 eV on a centre and 1 point on a share nine times in ten, but another choice of orbitals often changes a share by 10 to 60% of itself, and typically moves a centre by 0.1 eV, or by 0.3 for an early metal's d and 0.7 for a metal's p."}, "notes": ["Our DFT code projects the states on free atoms' orbitals, made orthogonal by Löwdin's method, and our own script averages over energy, so counts and shares are approximate.", "A shell's centre is the mean energy of the middle 80% of its filled states, over all its element's atoms, and its marks are the means around their 10% and 90% points. Its count includes its share of the bonds, so a formally empty shell has one too.", "Energies are from the Fermi level, and states are counted down to −12 eV, or −17 for Nd 5d and P 3p. A shell may have gaps between its marks, so its centre is a mean and needn't be a level. Weight in a distant band can pull a mark far out, and the centre too.", "Densities of states are of both spins, and are converged to about 5%, except beside narrow peaks and in dips. Those at the Fermi level are averaged over about 0.1 eV, so beside a steep edge they take in its tail.", "The rest of the states lies in shells that aren't named, such as most elements' outer s, or in no orbital, as between the atoms. Most metals' empty p shells aren't projected on, so their neighbours' counts and shares take in part of that weight.", "The d shell of Nd is wide enough to take in part of the neighbours' states, so its weight in the filled states and at the Fermi level can be too high.", "The remaining notes are on the crystal's structure and ground state.", "Nd is calculated as trivalent, with its 4f electrons held in the core, so their moment and levels are left out. Its PAW file is pslibrary's, regenerated with an added f projector that was set by agreement with VASP.", "r²SCAN can give a metal moments that are too large, or that the real one lacks, and can choose the wrong order."], "caution": "The crystal's structure or ground state is in some doubt; see the notes after the results.", "structure": {"cell": {"a": 9.569, "c": 3.844}, "sites": [["Nd", "1a", 0, 0, 0], ["Nd", "1d", "1/3", "2/3", 0.5], ["Mn", "3j", 0.4481, 0.2095, 0], ["Cu", "3j", 0.0934, 0.7171, 0], ["Cu", "3k", 0.0405, 0.2833, 0.5], ["Cu", "3k", 0.5049, 0.4522, 0.5], ["P", "1f", "2/3", "1/3", 0.5], ["P", "3j", 0.0776, 0.4519, 0], ["P", "3k", 0.2509, 0.2138, 0.5]], "relaxed_in": "r²SCAN", "starting_structure": "a measured one from the Crystallography Open Database"}, "values": {"filled_shells": {"Nd 5d": {"electrons_per_atom": 2.4, "centre_eV": -3.98, "lower_mark_eV": null, "upper_mark_eV": -1.1}, "Mn 3d": {"electrons_per_atom": 5.6, "centre_eV": -3.56, "lower_mark_eV": -5.5, "upper_mark_eV": -1.5}, "Cu 3d": {"electrons_per_atom": 9.7, "centre_eV": -3.89, "lower_mark_eV": -5.4, "upper_mark_eV": -2.5}, "P 3p": {"electrons_per_atom": 4.2, "centre_eV": -4.61, "lower_mark_eV": -7.2, "upper_mark_eV": -1.2}}, "states_at_the_fermi_level_per_eV_per_atom": 0.09, "mean_states_per_eV_per_atom_in_ranges_from_the_fermi_level": {"−1.5 to 0 eV": 0.3, "−0.3 to 0 eV": 0.11, "0 to 0.3 eV": 0.12, "0 to 1.5 eV": 0.37}, "shares_at_the_fermi_level_percent": {"P 3p": 36, "Mn 3d": 19, "Cu 3d": 18, "Nd 5d": 16, "the rest": 11}, "states_at_the_fermi_level_per_eV_per_atom_of_its_element": {"Nd 5d": 0.15, "Mn 3d": 0.12, "Cu 3d": 0.037, "P 3p": 0.098}}, "ground_state": {"method": "r²SCAN", "program": "our DFT code", "energy_above_hull_meV_per_atom": 0, "magnetic_order_without_4f_moments": "ferrimagnetic", "kind_of_order_is_decided_in_this_method": false}, "notes_on_the_results": {"notes": ["Part of Nd 5d lies far down, among the s bands, which pull its lower mark down to −10.0 eV, so that isn't given as a value.", "Within 1.5 eV of the Fermi level the density of states, per eV and atom and averaged over about 0.1 eV, is highest (0.62) at the upper end of that range. Within 1.5 eV of the Fermi level it is lowest (0.086) at +0.05 eV.", "The remaining notes are on the crystal's structure and ground state.", "The magnetic order is undecided, since the lowest states are too close to rank with confidence.", "A non-collinear magnetic order, of which none was calculated, is likely to be lower.", "In its magnetic order, a distortion shifts atoms by up to 0.03 Å, which is averaged out in the structure that is given."]}, "run_times": {"this_property": ["Our DFT code, r²SCAN single point with density of states (21 atoms, 225 k-points, 1,088-point k-mesh for the density of states, spin-polarised): 11 min on 16 vCPUs (AMD EPYC)."]}}